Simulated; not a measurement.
{"formula": "AlTi4N3", "space_group": "P6_3/mmc", "property": "the elastic constants, and the bulk, shear and Young's moduli, in a hybrid", "method": {"name": "small strains in a hybrid, starting from the crystal as relaxed in r²SCANh", "program": "dft", "run_in": "r²SCANh", "as_run": ["The DFT code strained the relaxed crystal in r²SCANh. Its stresses are corrected for a coarse k-mesh by runs of r²SCAN. r²SCAN has next to no gap there, so that correction is rough. With unscreened exchange a metal's shear constants may be further off."], "in_general": "The crystal is strained slightly along each independent direction, in the hybrid that relaxed it and its own magnetic order. Each cell's atoms are relaxed on a coarse k-mesh, and r²SCAN's change of stress on a fine one corrects for that, except in a magnetic or correlated insulator, or where a strain nearly closes r²SCAN's gap. The moduli are Hill's means at 0 K. The DFT code relaxes the crystal and each strained cell's atoms, and gives the stresses. Our own scripts combine them and fit the constants."}, "caution": "Some of these results are doubtful; see the notes after them.", "structure": {"cell": {"a": 2.971, "c": 23.334}, "sites": [["Al", "2c", "1/3", "2/3", 0.25], ["Ti", "4e", 0, 0, 0.1544], ["Ti", "4f", "1/3", "2/3", 0.0539], ["N", "2a", 0, 0, 0], ["N", "4f", "1/3", "2/3", 0.6051]], "relaxed_in": "r²SCANh", "starting_structure": "a measured one from the Crystallography Open Database"}, "values": {"bulk_modulus_in_GPa": 221, "shear_modulus_in_GPa": 168, "Young's_modulus_in_GPa": 403}, "notes_on_the_results": {"notes": ["The DFT code strained the relaxed crystal in r²SCANh. Its stresses are corrected for a coarse k-mesh by runs of r²SCAN. r²SCAN has next to no gap there, so that correction is rough. With unscreened exchange a metal's shear constants may be further off.", "Elastic constants in GPa (atoms relaxed under strains of about 2%, x along a and y in the plane of a and b): C₁₁ = 451, C₁₂ = 115, C₁₃ = 113, C₃₃ = 407, C₄₄ = 176.", "A polycrystal, by Hill's mean: bulk modulus 221 GPa, shear modulus 168 GPa, Young's modulus 403 GPa, Poisson's ratio 0.20.", "With 162 k-points on the coarse mesh in place of 64, the bulk and shear moduli are 221 and 170 GPa, and single strains' stiffnesses move by up to 2%.", "Held at the hybrid's lattice and not its own, and with its atoms relaxed, r²SCAN gives a bulk modulus of 221 GPa and a shear modulus of 167 GPa."], "on_the_method": {"caveats": ["With 162 k-points on the coarse mesh in place of 64, the bulk and shear moduli are 221 and 170 GPa, and single strains' stiffnesses move by up to 2%."]}}, "run_times": {"this_calculation": ["r²SCAN relaxation in a fixed cell for the elastic constants, 5 runs (16 atoms, 1,083 k-points): from 26 s to 94 s (both of those: 5 steps) on 16 vCPUs, summing to 4.2 min.", "r²SCANh relaxation in a fixed cell for the elastic constants, 4 runs (16 atoms, 64 k-points): from 90 s (5 steps) to 4.0 min (6 steps) on 16 vCPUs (AMD EPYC), summing to 12 min.", "r²SCAN single point for the elastic constants, 8 runs (16 atoms): from 3 s (64 k-points) to 10 s (162 k-points) on 4 vCPUs (AMD EPYC), summing to 46 s.", "r²SCAN single point for the elastic constants, 4 runs (16 atoms, 1,083 k-points): 5 to 22 s each on 16 vCPUs (AMD EPYC), summing to 52 s.", "r²SCANh single point for the elastic constants, 4 runs (16 atoms, 162 k-points): 67 s to 2.9 min each on 16 vCPUs, summing to 8.0 min.", "Together these used 6.7 vCPU-hours."]}}